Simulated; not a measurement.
{"formula": "ScV2Ga4", "space_group": "I4/mmm", "property": "surface energy and work function", "of": {"face": "(1 1 0)", "terminations": ["ScGa2, with Ga at 1.82 Å beneath it as cut", "Ga, with 2 V at 0.47 Å beneath it as cut"]}, "method": {"name": "r²SCAN on a slab", "program": "dft", "known_error": "In our r²SCAN tests on four faces of Fe and Ni, work functions were 0.25 to 1.0 eV too low, and Fe's mean surface energy matched measurement; other magnets' are untested."}, "notes": ["The slab was started in the crystal's magnetic order, and no other was tried at the face.", "The surface stress is rough: in our test on one face of a metal, it went from 0.8 to 1.9 N/m with the mesh and the thickness.", "The moments are sizes, for each element's outermost atoms, however deep those lie. Each is within a sphere whose radius is about 0.4 of its atom's shortest bond, so a change in that bond at the face changes the value by that alone.", "The cut breaks 16.7 Sc–V (3.49 Å), 16.7 V–Ga (2.68 Å), 12.5 Sc–Ga (2.75 to 3.19 Å) and 8.3 Ga–Ga (2.57 Å) bonds per nm², for the two new faces together.", "The slab's two sides differ, so its energy and stress are their means, and any pair of numbers is in the order of the terminations.", "The slab is bare and stoichiometric. A learned potential (PET-OMat) chose its cut and starting positions, from which r²SCAN relaxed it, with its middle held. A reconstruction may have been missed, and no other thickness was tried."], "caution": "The crystal's structure or ground state is in some doubt; see the notes after the results.", "structure": {"cell": {"a": 6.468, "c": 5.24}, "sites": [["Sc", "2a", 0, 0, 0], ["V", "4d", 0, 0.5, 0.25], ["Ga", "8h", 0.301, 0.301, 0]], "relaxed_in": "r²SCAN", "starting_structure": "a calculated one from the Materials Project", "slab": {"atoms": 42, "thickness_A": 13.7, "surface_cell": {"a": 5.24, "b": 9.15, "gamma": 90.0}}}, "values": {"mean_surface_energy_J_per_m2": 1.61, "work_function_eV": [4.09, 4.82], "mean_tensile_surface_stress_averaged_over_directions_N_per_m": 2.0, "outer_atoms_move_out_from_slab_middle_A": [{"Sc": -0.06, "Ga": 0.08}, {"Ga": 0.13}], "moment_within_spheres_of_topmost_atoms_μB": [{"V": 1.56}, {"V": 1.94}], "their_moment_within_spheres_in_the_crystal_μB": [{"V": 1.57}, {"V": 1.57}]}, "ground_state": {"method": "r²SCAN", "program": "dft", "energy_above_hull_meV_per_atom": 0, "magnetic_order": "antiferromagnetic"}, "notes_on_the_results": {"notes": ["The remaining notes are on the crystal's structure and ground state.", "Only some starts reach its moments, and DFT often gives such a metal moments that the real one lacks, so this one's may not be real."]}, "run_times": {"this_property": ["The learned potential PET-OMat, first guess at the structure, which DFT may not use (14 atoms): 7 s on 4 vCPUs (Intel Xeon).", "The learned potential PET-OMat, screening and relaxations of candidate slabs, 4 runs: from 60 s (at most 96 atoms, 1 face) to 3.1 min (at most 96 atoms, 9 faces) on 16 vCPUs (AMD EPYC), summing to 7.2 min.", "r²SCAN relaxation in a fixed cell, 3 runs (spin-polarised, cell with vacuum): from 76 s (28 atoms, 42 k-points, 5 steps) to 2.0 min (42 atoms, 30 k-points, 6 steps) on 16 vCPUs (AMD EPYC), summing to 4.9 min.", "r²SCAN single point, 6 runs (spin-polarised): from 42 s (14 atoms, 1,089 k-points) to 2.2 min (42 atoms, 66 k-points, cell with vacuum) on 16 vCPUs (AMD EPYC), summing to 8.2 min.", "Together these used 5.4 vCPU-hours.", "These runs were for 3 cuts of its faces together."]}}